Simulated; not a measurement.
{"formula": "YCo6As4", "space_group": "P-6m2", "property": "electric field gradients and quadrupole couplings", "method": {"name": "r²SCAN", "program": "dft", "known_error": "In our tests on 74 crystals, none a known magnet or with a U, 83 quadrupole couplings lay typically 10% from the measured ones, but small ones can be far off, and in four salts with nearly degenerate d orbitals Fe's Mössbauer splittings were mostly 1.6 to 3 times too large."}, "notes": ["The gradients are for atoms at rest. Vzz is the tensor's principal value of largest size. A coupling is the size of eQVzz/h, for the isotope's tabulated quadrupole moment Q (Stone, IAEA, INDC(NDS)-0833, 2021). A site's number counts its element's sites in the structure's order.", "The remaining notes are on the crystal's structure and ground state.", "r²SCAN puts the magnetic metals Cr, Fe and Co too low in energy beside many of their compounds, so one that has been made can seem unstable, most of all where that element is among its competing phases.", "A non-collinear magnetic order, of which none was calculated, may be lower.", "r²SCAN can give a metal moments that are too large, or that the real one lacks, and can choose the wrong order."], "caution": "Some of these results are doubtful; see the notes after them.", "structure": {"cell": {"a": 6.783, "c": 3.681}, "sites": [["Y", "1a", 0, 0, 0], ["Co", "3j", 0.535, 0.465, 0], ["Co", "3k", 0.2042, 0.7958, 0.5], ["As", "1c", "1/3", "2/3", 0], ["As", "3k", 0.8123, 0.1877, 0.5]], "relaxed_in": "r²SCAN", "starting_structure": "a calculated one from the Open Quantum Materials Database"}, "values": {"sites": {"Y": {"Vzz_1e21_V_per_m2": -3.78, "asymmetry": 0.09}, "Co1": {"Vzz_1e21_V_per_m2": -2.45, "asymmetry": 0.2, "isotope": "59Co", "quadrupole_coupling_size_MHz": 24.9, "highest_NQR_line_MHz": 5.32}, "Co2": {"Vzz_1e21_V_per_m2": 0.78, "asymmetry": 0.89, "isotope": "59Co", "quadrupole_coupling_size_MHz": 7.97, "highest_NQR_line_MHz": 1.56}, "As1": {"Vzz_1e21_V_per_m2": -1.46, "asymmetry": 0.23, "Vzz_axis": "along c", "isotope": "75As", "quadrupole_coupling_size_MHz": 11.0, "highest_NQR_line_MHz": 5.53}, "As2": {"Vzz_1e21_V_per_m2": 5.79, "asymmetry": 0.5, "Vzz_axis": "at right angles to c", "isotope": "75As", "quadrupole_coupling_size_MHz": 43.5, "highest_NQR_line_MHz": 22.7}}}, "ground_state": {"method": "r²SCAN", "program": "dft", "energy_above_hull_meV_per_atom": 82, "magnetic_order": "antiferromagnetic"}, "notes_on_the_results": {"notes": ["By Löwdin's projections, As1's p orbital along the axis of Vzz holds 1.31 electrons, and the two across it 1.29 each on average; As2's p orbital along the axis of Vzz holds 1.17 electrons, and the two across it 1.29 each on average. These counts move charge from anions to cations, so they compare only between sites with like neighbours, and to about 0.03 electron. In our tests an imbalance of under 0.2 electron followed the gradient poorly.", "At Y, Co1 and Co2, a coarser mesh of k-points may change the gradient by up to a quarter, or by 0.04 × 10²¹ V/m² where it is small.", "The gradients are those of the magnetic state, whose order, uneven filling of the orbitals or slight distortion can give a site a gradient or an asymmetry that the structure's symmetry forbids. Where it makes a site's atoms differ, the largest is given. Vzz runs from +4.78 to +5.79 at As2, from −2.45 to −1.98 at Co1 and from −0.72 to +0.78 at Co2. An NQR line leaves out the hyperfine field of that order, which would split it.", "Where the asymmetry is near 1, Vzz's sign and axis say little.", "The remaining notes are on the crystal's structure and ground state.", "In its magnetic order, a distortion shifts atoms by up to 0.01 Å, which is averaged out in the structure that is given."]}, "run_times": {"this_property": ["r²SCAN single point with electric field gradients, 2 runs (22 atoms, spin-polarised): 1.9 min (300 k-points) and 3.2 min (616 k-points) on 16 vCPUs (AMD EPYC).", "r²SCAN single point (22 atoms, 448 k-points, spin-polarised): 4.7 min on 16 vCPUs (AMD EPYC).", "Together these used 2.6 vCPU-hours."]}}